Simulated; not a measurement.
{"formula": "Sr5Ge2N6", "space_group": "C2/c", "property": "point defect", "of": {"defect": "N vacancy", "site": ["N", "8f", 0.2169, 0.0744, 0.4364]}, "method": {"name": "HSE06 supercell at one k-point, with the atoms held where r²SCAN left them after a search in PBEsol, and corrected for its size", "program": "VASP 6.6.1, with our DFT code for the band gap and the permittivities, and pydefect 0.10.1 for the correction", "known_error": "Seven anion vacancies' levels were 0.5 eV from measured ones on average."}, "notes": ["The remaining notes are on the crystal's structure and ground state.", "The gap in r²SCAN is typically 20 to 30% too narrow, by our tests."], "caution": "Some of these results are doubtful; see the notes after them.", "structure": {"cell": {"a": 10.381, "b": 6.556, "c": 13.561, "beta": 100.17}, "sites": [["Sr", "4e", 0, 0.1215, 0.25], ["Sr", "8f", 0.0581, 0.2344, 0.9968], ["Sr", "8f", 0.1553, 0.4122, 0.7155], ["Ge", "8f", 0.223, 0.3746, 0.4239], ["N", "8f", 0.0564, 0.4613, 0.373], ["N", "8f", 0.1484, 0.0435, 0.6483], ["N", "8f", 0.2169, 0.0744, 0.4364]], "relaxed_in": "r²SCAN", "starting_structure": "a calculated one from the Materials Project"}, "values": {"host_band_gap_eV": 2.51, "stable_charges": [3, 2, 1, 0], "transition_levels": [{"charges": "+3/+2", "above_valence_band_eV": 0.56, "below_conduction_band_eV": 1.95}, {"charges": "+2/+1", "above_valence_band_eV": 0.74, "below_conduction_band_eV": 1.77}, {"charges": "+1/0", "above_valence_band_eV": 2.07, "below_conduction_band_eV": 0.44}]}, "ground_state": {"method": "r²SCAN", "program": "our DFT code", "energy_above_hull_meV_per_atom": 0, "magnetic_order": "none"}, "notes_on_the_results": {"notes": ["Charges from +3 to −1 were calculated, in a supercell of 78 atoms whose images lie 10.4 Å apart. There, at one mean-value k-point, away from Γ, VASP relaxed 13 defect structures with PBEsol, and then, with r²SCAN, the best at each charge that the defect held. A relaxation stops, often at its first step in the second functional, once it is predicted to gain under 4 meV more in the first or 8 meV in the second, and that gain is counted. One that runs out of steps may have up to 50 meV left. The size correction (after Kumagai and Oba) uses a static permittivity of 17 to 37 by axis. Of three sites it is on the one that is lowest at a charge of +3, by 0.31 and 0.76 eV in PBEsol. Its other charges were started only there, and on another site its levels may differ.", "VASP then ran HSE06 on five of the defect's structures and on the perfect cell, with the atoms held. Those are the states that were stable in r²SCAN or might become so, and the hybrid hasn't tested any other charge. The valence-band top is the perfect cell's highest level, moved by r²SCAN's step from its k-point to the true top, and the gap of 2.5 eV is HSE06's by our DFT code.", "As the Fermi level rises through the gap, the defect's charge goes from +3 to +2, then +1, then 0. (+3/+2) lies 0.56 eV above the valence-band top and 1.95 eV below the conduction-band bottom. (+2/+1) lies 0.74 eV above the valence-band top and 1.77 eV below the conduction-band bottom. (+1/0) lies 2.07 eV above the valence-band top and 0.44 eV below the conduction-band bottom. No negative state was found to be stable in the gap (though the crossing (0/−1) lies only 0.41 eV inside the conduction band).", "Counting from the valence-band top, the study from r²SCAN's energies, in the same gap, has (+3/+2) at 0.53 eV; (+2/+1) at 0.77 eV; (+1/0) at 1.98 eV.", "At a charge of +3, its 2 nearest Ge (at first 1.92 to 1.98 Å away) move about 0.25 Å outwards. At a charge of +2, with one unpaired electron and 78% of the atoms' spin on four N and one Ge, its 2 nearest Ge (at first 1.92 to 1.98 Å away) move about 0.1 Å outwards. At a charge of +1, its 2 nearest Ge (at first 1.92 to 1.98 Å away) move by under 0.05 Å on average. At a charge of 0, with one unpaired electron and 59% of the atoms' spin on two Ge and one N, its 2 nearest Ge (at first 1.92 to 1.98 Å away) move by up to 0.2 Å outwards and 0.4 Å inwards.", "The charge +2 is stable by only 0.09 eV, which is within this method's error, so it may not be stable at all. HSE06 often makes so wide a gap too narrow, by a few tenths of an eV or, in the widest, by over 2 eV, so levels may lie further from one edge or both than is given, and one just inside the true gap may be missed."]}, "run_times": {"this_property": ["Our DFT code, r²SCAN single point (26 atoms, 24 k-points): 23 s on 4 vCPUs (AMD EPYC).", "Our DFT code, HSE06 single point with band energies (26 atoms, 30 k-points, bands at 3 k-points): 4.0 min on 16 vCPUs (AMD EPYC).", "Our DFT code, r²SCAN single point with band energies (26 atoms, 50 k-points, bands at 4 k-points): 26 s on 16 vCPUs (Intel Xeon).", "Our DFT code, r²SCAN DFPT Γ-point phonons, permittivity and Born charges with their ground state (26 atoms, 32 k-points, further k-points of its own for the field's response): 2.4 min on 16 vCPUs (AMD EPYC).", "Our DFT code, r²SCAN DFPT Γ-point phonons with their ground state (26 atoms, 147 k-points): 4.1 min on 16 vCPUs (AMD EPYC).", "pydefect, finite-size charge corrections, 18 runs: 2 to 5 s each on 4 vCPUs, summing to 53 s.", "Its runs, timed or not, include those on the perfect crystal, and the semilocal search for the defect's structures."]}}